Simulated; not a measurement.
{"material": "amorphous SiO₂/largely crystalline HfO₂ with an oxide layer of 75% Gd and 25% In", "family": "dipole layers between amorphous silica and largely crystalline hafnia", "design": {"dopant": "Gd", "codopant": "In", "share": 25}, "added_cations_1e14_per_cm2": {"Gd": 5.44, "In": 1.81}, "method": "Learned potentials made this structure. NEP89 quenched the two films, and PET-MAD relaxed them, and then, with every mass set to 25 u, melted the middle of the stack at 5000 K, held it at 3200 K for 4.5 ps, cooled it to 1400 K in 9 ps and then to 100 K, and relaxed it. r²SCAN in VASP at 420 eV (PAW, Γ point, dipole correction) then relaxed it for up to 12 steps, towards 0.12 eV/Å. Atoms tagged 0 stayed where the potentials put them, and those tagged 2 moved as one body. A threshold shift is the vacuum step of a blank, which is the same stack with a layer of HfO₂, less this stack's. The learned potential is poor for open 4f shells, so it melted Y in place of Gd, and only the DFT relaxation tells the two apart. There Gd is trivalent, with its 4f electrons held in the core, so their levels are left out of the gap. Our DFT code has no PAW file of Eu, Gd or Yb with 4f in the core, so VASP calculated these cells. The undoped ones are our DFT code's.", "check_against_measurements": "This method missed its check: for six elements, differences between mean shifts were 0.32 V off, where 0.25 was allowed and predicting no change gives 0.44. That supports a large change's direction, and not its size. The other quantities are unchecked. Measured with Gd alone, in other stacks: about −0.35 V from a cap of unknown dose, though +0.11 V without the gate's silicon overlayer (Caraveo-Frescas et al., Applied Physics Letters, 2012). No measured shift was compared for In.", "limits": "There is no silicon channel, gate metal or fixed charge, and the layer was put at the interface by hand. The potentials have no explicit long-range electrostatics. PET-MAD's energies favour large dipoles more than r²SCAN's do, so it probably exaggerates differences between layers. The slab's free faces can set its gap. The melt's height is fixed by an assumed volume for each oxide, which the added thickness mostly repeats.", "note": "This is one small glass. Its step scatters from glass to glass by 0.6 to 1.2 V, depending on the layer, so only the mean of many is a prediction. A state's shares are of its weight inside VASP's PAW spheres, and another division would give other shares.", "zero_of_the_shifts": "The blank only adds HfO₂ to HfO₂, which should shift nothing, yet its vacuum step lies 0.26 ± 0.05 V from that of the stack with no layer, for an unknown cause. So the zero of these shifts is unsure by about that much, and those from the blank were mostly more negative than the measured ones.", "threshold_shift_of_all_cells_V": {"mean": -0.324, "standard_error": 0.075, "cells": 127, "mean_from_the_stack_with_no_layer": -0.064}, "r2SCAN": {"vacuum_step_hafnia_less_silica_eV": 0.028, "slab_gap_eV": 3.167, "highest_filled_state_shares": {"O": 0.94, "Si": 0.0, "Hf": 0.06, "In": 0.0, "Gd": 0.0}, "lowest_empty_state_shares": {"O": 0.41, "Si": 0.04, "Hf": 0.12, "In": 0.33, "Gd": 0.1}, "threshold_shift_V": -1.718, "largest_force_left_eV_per_angstrom": 0.093, "dopants": {"Gd": {"effective_coordination_number": 4.83, "oxygen_bond_angstrom": 2.283, "share_of_its_oxygens_on_Si": 0.41, "share_of_its_oxygens_on_Hf": 0.67}, "In": {"effective_coordination_number": 4.3, "oxygen_bond_angstrom": 2.104, "share_of_its_oxygens_on_Si": 0.4, "share_of_its_oxygens_on_Hf": 0.6}}, "Si_O_Si_bridges": 43, "oxygens_on_one_Si": 11, "O_O_bonds": 0}, "structure_from_the_learned_potentials": {"cell_angstrom": [10.5, 10.5, 29.0], "elements": "O O O O O O O O O Si O O Si Si O Si Si Si O O O O O O O Si O O O O O Si O O O O O O O O O O Si Si Si O Si O O O Si O O O Si Si O O Si Si Si O Si O Si Si O O Si O Si Si O Hf O O O O O O O Hf Hf O O O Hf Hf O Hf O O O Hf Hf O Hf O O O Hf O O O O O O Hf O O O O Hf O O Hf O Hf Hf O O O O Hf O Hf O O O O O Hf O Hf Hf O Hf Hf O Hf O Hf O O O In Gd O O O In O Gd O Gd O O Gd O O Gd Gd O O", "tags": "10010001001010111010110111011000110111100011001000000010111011111011000022212112122111212112221111111212121121222111112212211211122222122122212211111111111111111111", "positions_angstrom": [[1.0, 1.128, 10.197], [7.977, 2.748, 6.82], [0.426, 9.484, 7.402], [1.276, 7.227, 14.363], [2.584, 2.646, 5.692], [4.185, 0.449, 6.153], [9.515, 9.741, 5.215], [1.658, 5.518, 9.9], [2.039, 4.202, 7.718], [7.746, 1.691, 8.015], [2.2, 7.817, 12.017], [6.371, 1.012, 7.558], [2.368, 1.61, 9.384], [0.568, 9.525, 5.776], [8.156, 7.908, 11.722], [5.435, 5.483, 9.556], [1.927, 4.286, 10.935], [9.56, 9.828, 8.19], [4.752, 7.568, 12.71], [1.297, 8.131, 5.278], [8.54, 6.148, 10.094], [2.612, 3.12, 9.97], [8.597, 4.931, 5.578], [9.432, 9.287, 9.721], [7.498, 2.166, 9.566], [0.938, 1.803, 11.678], [0.085, 3.268, 6.19], [6.694, 9.428, 10.135], [5.936, 7.043, 9.516], [8.351, 9.051, 7.434], [9.152, 0.88, 8.02], [5.559, 10.349, 6.811], [8.7, 10.112, 14.34], [10.248, 6.551, 12.272], [2.138, 6.81, 7.454], [3.652, 0.842, 10.08], [10.288, 1.302, 12.727], [5.025, 1.645, 12.385], [0.62, 3.406, 11.567], [9.245, 4.48, 8.162], [2.243, 1.184, 7.844], [7.773, 6.522, 7.529], [8.682, 6.21, 11.754], [3.706, 8.422, 11.858], [9.147, 3.828, 6.654], [1.614, 5.299, 5.395], [8.172, 9.2, 10.73], [8.038, 7.598, 5.192], [1.598, 0.23, 5.442], [6.657, 4.666, 8.789], [1.607, 3.85, 6.2], [4.051, 5.562, 8.712], [10.165, 6.702, 6.558], [6.602, 9.758, 5.671], [3.753, 0.936, 11.684], [1.216, 6.734, 6.119], [8.557, 4.5, 11.865], [9.04, 7.035, 18.916], [5.474, 8.582, 9.439], [2.69, 1.112, 6.275], [6.82, 5.687, 14.508], [2.716, 4.745, 12.222], [9.544, 10.348, 13.007], [4.087, 8.602, 10.302], [0.801, 7.658, 12.876], [8.066, 5.465, 8.71], [5.401, 4.782, 11.006], [8.371, 10.366, 11.863], [8.619, 6.443, 6.156], [5.19, 9.317, 8.043], [2.451, 5.576, 8.466], [8.099, 9.102, 5.822], [5.617, 3.91, 21.99], [4.147, 7.41, 23.378], [2.851, 2.163, 23.752], [1.296, 6.064, 20.142], [5.294, 9.16, 23.803], [8.998, 4.186, 18.13], [8.614, 7.709, 15.656], [8.146, 3.911, 21.8], [7.831, 4.932, 15.55], [6.733, 5.66, 22.281], [1.482, 2.163, 22.278], [2.32, 0.422, 18.149], [1.425, 2.234, 20.216], [1.499, 3.158, 17.393], [1.484, 9.162, 22.275], [6.847, 3.008, 15.552], [0.045, 2.16, 23.804], [8.139, 0.217, 19.464], [9.8, 9.538, 19.563], [2.852, 9.165, 23.75], [2.85, 5.666, 23.751], [4.147, 0.41, 23.38], [10.157, 2.413, 16.757], [7.128, 2.033, 19.884], [7.241, 3.814, 19.04], [0.354, 6.055, 17.296], [7.55, 9.789, 17.721], [6.006, 3.724, 17.494], [7.087, 7.351, 19.534], [2.897, 7.412, 21.793], [6.705, 5.467, 20.119], [5.292, 5.659, 23.803], [0.193, 0.593, 16.062], [8.101, 5.663, 23.757], [1.625, 9.062, 20.178], [8.83, 6.184, 17.001], [0.367, 3.912, 21.991], [9.818, 1.387, 18.676], [0.368, 7.412, 21.99], [0.045, 9.162, 23.803], [9.398, 7.411, 23.383], [2.366, 7.402, 18.268], [3.828, 9.976, 12.453], [4.67, 0.689, 14.35], [3.339, 4.834, 18.877], [1.892, 6.906, 16.285], [4.146, 3.909, 23.381], [8.147, 0.412, 21.798], [0.523, 8.686, 17.111], [8.103, 2.164, 23.758], [8.148, 7.41, 21.799], [1.975, 10.099, 16.468], [3.266, 8.488, 16.16], [6.734, 2.162, 22.283], [6.923, 9.241, 20.196], [2.903, 0.556, 15.018], [5.72, 4.557, 14.168], [2.896, 0.412, 21.794], [5.619, 0.412, 21.991], [9.399, 0.41, 23.382], [0.368, 0.412, 21.987], [1.482, 5.663, 22.277], [3.405, 6.651, 19.699], [5.293, 2.161, 23.808], [6.735, 9.161, 22.28], [0.946, 0.434, 19.595], [5.621, 7.411, 21.99], [9.397, 3.911, 23.384], [8.102, 9.164, 23.756], [0.436, 7.78, 19.107], [2.894, 3.912, 21.796], [0.044, 5.662, 23.805], [6.956, 6.745, 17.606], [9.141, 9.655, 16.397], [5.481, 8.258, 16.823], [5.8, 9.74, 15.009], [7.511, 2.598, 13.632], [3.179, 5.444, 15.76], [9.411, 3.5, 13.418], [7.691, 6.281, 13.27], [7.195, 8.45, 13.83], [0.139, 9.168, 12.824], [6.758, 3.074, 11.37], [5.023, 7.605, 18.989], [8.182, 1.973, 16.455], [3.932, 5.724, 13.593], [2.401, 1.589, 12.325], [5.002, 2.205, 15.547], [1.004, 4.107, 19.264], [3.659, 3.715, 17.066], [5.977, 6.964, 15.045], [10.362, 3.509, 15.12]]}, "structure_after_r2SCAN": {"cell_angstrom": [10.5, 10.5, 29.0], "elements": "O O O O O O O O O Si O O Si Si O Si Si Si O O O O O O O Si O O O O O Si O O O O O O O O O O Si Si Si O Si O O O Si O O O Si Si O O Si Si Si O Si O Si Si O O Si O Si Si O Hf O O O O O O O Hf Hf O O O Hf Hf O Hf O O O Hf Hf O Hf O O O Hf O O O O O O Hf O O O O Hf O O Hf O Hf Hf O O O O Hf O Hf O O O O O Hf O Hf Hf O Hf Hf O Hf O Hf O O O In Gd O O O In O Gd O Gd O O Gd O O Gd Gd O O", "tags": "10010001001010111010110111011000110111100011001000000010111011111011000022212112122111212112221111111212121121222111112212211211122222122122212211111111111111111111", "positions_angstrom": [[1.066, 1.064, 10.187], [7.977, 2.748, 6.82], [0.426, 9.484, 7.402], [1.396, 7.186, 14.253], [2.584, 2.646, 5.692], [4.185, 0.449, 6.153], [9.515, 9.741, 5.215], [1.635, 5.511, 9.877], [2.039, 4.202, 7.718], [7.746, 1.691, 8.015], [2.276, 7.845, 11.926], [6.371, 1.012, 7.558], [2.412, 1.59, 9.376], [0.568, 9.525, 5.776], [8.248, 7.892, 11.664], [5.438, 5.498, 9.558], [1.93, 4.268, 10.893], [9.56, 9.828, 8.19], [4.853, 7.588, 12.642], [1.297, 8.131, 5.278], [8.567, 6.163, 10.056], [2.621, 3.114, 9.922], [8.597, 4.931, 5.578], [9.479, 9.283, 9.706], [7.517, 2.172, 9.551], [1.015, 1.766, 11.654], [0.085, 3.268, 6.19], [6.746, 9.424, 10.113], [5.956, 7.046, 9.488], [8.351, 9.051, 7.434], [9.152, 0.88, 8.02], [5.559, 10.349, 6.811], [8.828, 10.094, 14.317], [10.354, 6.534, 12.174], [2.138, 6.81, 7.454], [3.73, 0.868, 10.048], [10.391, 1.261, 12.701], [5.118, 1.659, 12.337], [0.647, 3.358, 11.51], [9.245, 4.48, 8.162], [2.243, 1.184, 7.844], [7.773, 6.522, 7.529], [8.781, 6.193, 11.702], [3.78, 8.441, 11.829], [9.147, 3.828, 6.654], [1.614, 5.299, 5.395], [8.224, 9.2, 10.716], [8.038, 7.598, 5.192], [1.598, 0.23, 5.442], [6.657, 4.666, 8.789], [1.607, 3.85, 6.2], [4.051, 5.562, 8.712], [10.165, 6.702, 6.558], [6.602, 9.758, 5.671], [3.837, 0.949, 11.654], [1.216, 6.734, 6.119], [8.671, 4.484, 11.783], [9.356, 6.95, 18.717], [5.515, 8.589, 9.428], [2.69, 1.112, 6.275], [7.009, 5.599, 14.426], [2.725, 4.716, 12.167], [9.633, 10.33, 12.971], [4.13, 8.63, 10.268], [0.894, 7.638, 12.791], [8.066, 5.465, 8.71], [5.407, 4.844, 11.037], [8.423, 10.356, 11.853], [8.619, 6.443, 6.156], [5.19, 9.317, 8.043], [2.451, 5.576, 8.466], [8.099, 9.102, 5.822], [6.01, 3.782, 21.756], [4.54, 7.283, 23.144], [3.244, 2.036, 23.518], [1.636, 5.959, 19.919], [5.686, 9.032, 23.569], [9.311, 4.094, 17.985], [8.883, 7.59, 15.477], [8.539, 3.784, 21.566], [8.074, 4.852, 15.41], [7.126, 5.532, 22.047], [1.876, 2.035, 22.044], [2.621, 0.278, 17.929], [1.792, 2.109, 20.001], [1.721, 3.064, 17.231], [1.877, 9.034, 22.041], [7.125, 2.923, 15.507], [0.438, 2.032, 23.57], [8.469, 0.116, 19.276], [10.141, 9.448, 19.282], [3.245, 9.037, 23.516], [3.243, 5.538, 23.517], [4.54, 0.282, 23.146], [10.43, 2.287, 16.594], [7.466, 1.902, 19.718], [7.576, 3.69, 18.909], [0.628, 5.978, 17.125], [7.802, 9.725, 17.554], [6.359, 3.648, 17.369], [7.409, 7.243, 19.35], [3.29, 7.284, 21.559], [7.097, 5.357, 19.919], [5.685, 5.532, 23.569], [0.445, 0.491, 15.873], [8.494, 5.535, 23.523], [1.95, 8.935, 19.955], [9.116, 6.084, 16.84], [0.76, 3.785, 21.757], [10.163, 1.339, 18.531], [0.761, 7.285, 21.756], [0.438, 9.034, 23.569], [9.791, 7.284, 23.149], [2.696, 7.297, 18.035], [3.919, 9.992, 12.413], [4.89, 0.674, 14.263], [3.703, 4.756, 18.684], [2.15, 6.808, 16.096], [4.539, 3.782, 23.147], [8.54, 0.284, 21.564], [0.816, 8.577, 16.915], [8.496, 2.036, 23.524], [8.541, 7.283, 21.565], [2.221, 10.004, 16.253], [3.469, 8.413, 15.903], [7.127, 2.034, 22.049], [7.296, 9.129, 19.992], [3.128, 0.615, 14.911], [5.95, 4.448, 14.038], [3.29, 0.284, 21.56], [6.012, 0.284, 21.757], [9.792, 0.283, 23.148], [0.761, 0.284, 21.753], [1.875, 5.536, 22.043], [3.698, 6.539, 19.491], [5.686, 2.033, 23.574], [7.128, 9.034, 22.046], [1.291, 0.321, 19.402], [6.014, 7.283, 21.756], [9.79, 3.783, 23.15], [8.495, 9.036, 23.522], [0.756, 7.666, 18.893], [3.287, 3.784, 21.562], [0.437, 5.534, 23.571], [7.265, 6.689, 17.431], [9.425, 9.51, 16.29], [5.681, 8.208, 16.74], [5.951, 9.697, 14.915], [7.716, 2.509, 13.556], [3.404, 5.341, 15.564], [9.574, 3.498, 13.327], [7.812, 6.234, 13.164], [7.354, 8.415, 13.771], [0.208, 9.137, 12.748], [6.833, 3.083, 11.4], [5.339, 7.5, 18.869], [8.453, 1.873, 16.366], [4.164, 5.624, 13.407], [2.487, 1.603, 12.283], [5.298, 2.125, 15.476], [1.101, 3.976, 19.119], [3.88, 3.588, 16.905], [6.156, 6.862, 14.966], [10.575, 3.456, 15.002]]}, "run_times": ["melt and quench of 2 cells with the learned potential PET-MAD, 64 runs (164 atoms): 2,525 to 8,018 s each on 4 vCPUs (AMD EPYC, Intel Xeon).", "r²SCAN relaxation in VASP, 128 runs (164 atoms): 1,011 to 12,956 s each on 16 vCPUs (AMD EPYC, Intel Xeon).", "HSE06 single point in VASP, 4 runs (164 atoms): 1,352 to 2,880 s each on 16 vCPUs (AMD EPYC)."]}